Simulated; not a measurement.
{"material": "amorphous Ge₁₆As₁₁Se₇₃", "family": "selector and phase-change alloys", "design": {"base": "Se", "second": "As", "second_percent": 11, "third": "Ge", "third_percent": 16, "fourth": null, "fourth_percent": 0}, "nominal_atomic_percent": {"As": 11.0, "Ge": 16.0, "Se": 73.0}, "method": "One cell of this glass, which learned potentials quenched from the melt and DFT then relaxed. One cell's values scatter about the glass's. The melts were cooled under a load, which was chosen to bring six trial glasses near their measured densities. So fast a quench leaves more disorder than a real glass has, and the composition may really crystallise or unmix. VASP then calculated the cells in r²SCAN+rVV10 at one k-point, without spin. A cell counts as relaxed if no force is over 0.15 eV/Å. A learned potential proposes how the ions follow a strain or a field, and directions in which it slides are pinned. That can leave one cell's modulus a fifth too high. The moduli are Voigt's averages, an upper bound. Neighbours are counted within 0.4 Å of the sum of their covalent radii but not across four-membered rings, and their means are over the atoms. The mean bond length averages each kind of bond's median. The formation energy is from the elements' crystals and molecules, whose runs had their own cutoff and k-meshes, with no correction. The electrons' responses are plain r²SCAN's. The spectrum is of independent electrons on a finer mesh, with the empty bands raised by HSE06's shift. Tauc's line is fitted where α is 100,000 to 400,000 per cm. The index is at 1550 nm, from that spectrum alone. The index leaves out the defects' absorption, below the Tauc gap or under 0.25 eV in r²SCAN. A nearly gapless cell's index can be a fifth from the others'.", "check_against_measurements": {"summary": "Against measurements on chalcogenide films and glasses, this method's mean error, and its root-mean-square error in a change, were: density 3% low and 4% (32 cases, and 1 with no value); Young's modulus 14% low and 20% (32 cases); index 7% high and 11% (18 cases); dielectric constant κ 4% high and 24% (8 cases, and 2 with no value); Tauc gap 22% low and 29% (27 cases). Over amorphous materials of all sorts, they were 1% high and 2% for 50 bond lengths, and 1% high and 13% for 53 coordination numbers. Between like materials the Tauc gap did no better than predicting no change. There were too few cases to judge dielectric constant κ. No formation energy or thermal conductivity was compared.", "properties": {"density": {"bar": "met", "least_change_taken_as_resolved": "10%"}, "Young's modulus": {"bar": "missed, with an error in a change of 20%, against a bar of 13% and 44% for predicting no change", "least_change_taken_as_resolved": "22%"}, "refractive index": {"bar": "missed, with an error in a change of 11%, against a bar of 3.5% and 22% for predicting no change", "least_change_taken_as_resolved": "13%"}, "mean bond length": {"bar": "missed, with an error in a change of 2.7% among films, against a bar of 2% and 22% for predicting no change", "least_change_taken_as_resolved": "4%"}, "mean coordination number": {"bar": "missed, with an error in a change of 13% (15% among films), against a bar of 10% and 69% for predicting no change", "least_change_taken_as_resolved": "17%"}}, "failed": {"Tauc gap, between like materials": "an error in a change of 29%, against a bar of 9% and 24% for predicting no change"}}, "atoms_in_the_cell": {"As": 10, "Ge": 16, "Se": 72}, "density_g_per_cm3": 4.214, "youngs_modulus_gpa": 13.602, "mean_coordination": 2.429, "mean_bond_length_angstrom": 2.387, "formation_energy_ev_per_atom": -0.097, "bulk_modulus_gpa": 11.692, "shear_modulus_gpa": 5.207, "failures": [], "structure_from_the_learned_potential": {"cubic_cell_side_angstrom": 14.459, "positions_angstrom": {"As": [[0.099, 4.617, 13.328], [6.956, 7.83, 2.574], [11.572, 13.095, 14.015], [0.208, 5.878, 5.845], [3.858, 6.29, 2.557], [9.111, 0.259, 7.255], [11.25, 10.654, 6.475], [2.468, 13.366, 0.496], [2.254, 10.162, 2.298], [5.926, 9.982, 8.22]], "Ge": [[0.979, 0.508, 8.842], [2.027, 7.195, 0.113], [6.396, 10.095, 11.6], [5.234, 1.086, 14.027], [4.059, 1.689, 7.492], [5.038, 7.183, 9.817], [9.43, 5.605, 0.685], [11.8, 14.306, 8.829], [13.547, 8.472, 8.022], [7.362, 2.395, 1.155], [11.395, 5.542, 12.302], [5.565, 4.323, 8.907], [14.404, 11.684, 8.966], [9.753, 10.279, 12.559], [8.631, 10.411, 4.645], [12.069, 3.401, 5.159]], "Se": [[3.709, 5.252, 10.079], [3.155, 0.226, 5.855], [5.353, 11.502, 10.026], [11.619, 1.603, 3.649], [10.729, 3.594, 7.101], [12.214, 12.181, 9.766], [3.907, 12.607, 13.072], [13.643, 11.899, 3.488], [11.889, 5.105, 3.556], [13.647, 1.553, 14.268], [11.904, 9.26, 12.465], [0.336, 9.521, 9.755], [9.901, 12.645, 12.342], [5.275, 11.553, 6.465], [11.385, 14.228, 6.513], [2.482, 2.277, 9.171], [6.029, 0.297, 3.942], [0.553, 7.159, 2.068], [4.935, 3.729, 6.689], [12.752, 10.542, 1.782], [13.12, 4.165, 11.463], [9.235, 7.059, 2.547], [3.513, 0.96, 1.188], [5.972, 3.337, 13.921], [0.916, 6.773, 12.519], [7.306, 0.161, 0.334], [5.182, 8.088, 12.0], [9.319, 4.431, 11.975], [8.795, 2.533, 6.379], [6.377, 2.528, 3.365], [2.789, 4.569, 3.822], [14.299, 3.481, 5.985], [9.542, 3.285, 1.242], [3.236, 10.678, 5.76], [3.622, 9.096, 4.026], [1.92, 3.247, 12.507], [8.437, 9.741, 0.018], [0.857, 0.22, 6.472], [6.32, 2.33, 10.069], [4.011, 8.551, 8.183], [13.957, 1.121, 3.471], [8.279, 14.025, 4.155], [11.455, 7.531, 10.978], [11.724, 5.979, 0.141], [0.198, 11.77, 6.578], [3.57, 12.165, 2.27], [8.228, 12.05, 2.913], [4.425, 0.181, 12.005], [10.829, 9.579, 4.333], [8.52, 9.548, 10.679], [0.919, 1.076, 12.764], [8.879, 11.199, 6.85], [7.049, 6.148, 9.008], [3.265, 9.237, 0.294], [11.19, 8.792, 8.019], [13.638, 12.359, 12.955], [9.754, 0.734, 9.571], [0.709, 4.914, 2.684], [13.397, 1.483, 9.441], [11.67, 0.919, 13.189], [3.598, 5.444, 0.323], [8.177, 6.087, 13.175], [14.389, 10.731, 0.124], [7.133, 8.585, 4.848], [6.593, 11.081, 13.776], [6.073, 5.667, 3.191], [13.952, 13.81, 2.027], [12.545, 6.784, 5.037], [1.655, 13.003, 9.944], [14.16, 6.212, 8.218], [14.283, 9.438, 5.95], [5.941, 0.61, 8.504]]}}, "structure_relaxed_by_dft": {"cubic_cell_side_angstrom": 14.413, "positions_angstrom": {"As": [[0.214, 4.586, 13.3], [6.824, 7.59, 2.224], [11.642, 13.215, 13.991], [0.043, 5.801, 5.921], [3.775, 6.206, 2.856], [9.039, 0.136, 7.009], [11.155, 10.441, 6.324], [2.453, 13.407, 0.812], [2.054, 10.379, 2.68], [6.031, 10.016, 8.403]], "Ge": [[1.141, 0.478, 8.509], [2.005, 7.258, 0.323], [6.404, 10.182, 11.743], [5.113, 1.154, 14.015], [4.28, 1.8, 7.494], [5.056, 7.262, 10.004], [9.419, 5.505, 0.669], [11.863, 14.246, 8.468], [13.374, 8.413, 8.046], [7.286, 2.42, 1.13], [11.426, 5.497, 12.259], [5.677, 4.411, 9.069], [0.04, 11.612, 8.709], [9.79, 10.308, 12.645], [8.527, 10.415, 4.329], [12.0, 3.392, 4.751]], "Se": [[3.796, 5.278, 10.266], [3.672, 0.242, 5.808], [5.399, 11.609, 10.156], [11.798, 1.764, 3.024], [10.608, 3.496, 6.682], [12.261, 12.124, 9.439], [3.754, 12.591, 13.259], [12.466, 11.691, 3.346], [11.926, 5.396, 3.462], [13.583, 1.636, 14.368], [11.926, 9.237, 12.468], [0.364, 9.477, 9.624], [9.929, 12.666, 12.384], [5.604, 11.406, 6.484], [11.3, 14.151, 6.174], [2.545, 2.288, 9.034], [6.294, 0.274, 3.982], [0.413, 6.821, 2.1], [5.124, 3.909, 6.811], [12.411, 10.268, 1.375], [13.18, 4.166, 11.41], [9.087, 6.85, 2.594], [3.474, 1.085, 1.331], [5.897, 3.388, 13.844], [1.061, 6.788, 12.589], [7.165, 0.179, 0.337], [5.157, 8.196, 12.174], [9.357, 4.37, 11.899], [8.669, 2.391, 6.099], [6.339, 2.54, 3.359], [2.588, 4.313, 3.819], [14.138, 3.4, 5.849], [9.523, 3.176, 1.17], [3.262, 11.075, 6.111], [2.982, 9.25, 4.667], [1.992, 3.173, 12.49], [8.456, 9.686, 0.133], [1.322, 0.167, 6.139], [6.362, 2.409, 10.234], [4.066, 8.631, 8.337], [13.869, 0.71, 3.699], [8.615, 14.097, 3.88], [11.398, 7.527, 10.985], [11.717, 5.944, 0.157], [0.269, 11.561, 6.295], [3.636, 12.175, 2.553], [8.449, 12.137, 2.627], [4.211, 0.155, 12.065], [10.631, 9.29, 4.214], [8.516, 9.655, 10.762], [0.904, 1.042, 12.891], [8.727, 11.084, 6.577], [7.122, 6.279, 9.258], [3.083, 9.369, 0.691], [11.001, 8.714, 8.028], [13.661, 12.455, 12.891], [9.831, 0.655, 9.287], [0.849, 4.514, 2.252], [13.487, 1.437, 9.083], [11.682, 1.068, 13.131], [3.762, 5.693, 0.518], [8.174, 6.004, 13.106], [14.309, 10.853, 0.185], [6.633, 8.975, 4.2], [6.632, 11.092, 13.947], [6.029, 5.606, 3.375], [14.041, 13.256, 2.37], [12.192, 6.544, 5.479], [1.788, 12.915, 9.64], [14.04, 6.15, 8.302], [13.793, 9.388, 5.85], [6.082, 0.716, 8.616]]}}, "run_times": ["melt and quench on a learned NEP in LAMMPS, and an anneal on PET-MAD-S 1.6, 6 runs (97 to 102 atoms): 992 to 1,081 s each on 4 vCPUs (AMD EPYC).", "r²SCAN+rVV10 relaxation in VASP, 6 runs (97 to 102 atoms): 356 to 1,862 s each on 16 vCPUs (AMD EPYC, Intel Xeon).", "r²SCAN response to a field in VASP, 4 runs (97 to 102 atoms): 925 to 2,216 s each on 16 vCPUs (AMD EPYC, Intel Xeon).", "r²SCAN+rVV10 force constants in VASP, 4 runs (97 to 102 atoms): 570 to 854 s each on 16 vCPUs (AMD EPYC, Intel Xeon).", "r²SCAN+rVV10 elastic constants in VASP, 6 runs (97 to 102 atoms): 662 to 1,036 s each on 16 vCPUs (AMD EPYC, Intel Xeon).", "HSE06 levels in VASP, 4 runs (97 to 102 atoms): 138 to 190 s each on 16 vCPUs (AMD EPYC, Intel Xeon).", "r²SCAN optical spectrum in VASP, 4 runs (97 to 102 atoms): 364 to 664 s each on 16 vCPUs (AMD EPYC, Intel Xeon)."]}